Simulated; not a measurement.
{"step": "HfCp2NCl* → HfCp2Cl* + N*", "abbreviations": {"Cp": "cyclopentadienyl, C5H5"}, "face": "HfN(100)", "about": "Part of a network of reactions for the thermal atomic layer deposition of HfN on itself. The slab was cut from the crystal at rev-vdW-DF2's lattice (a = 4.529 Å), and is 6.9 Å thick, with its lowest 50% of atoms held and Hf and N outermost. In rev-vdW-DF2 it had the lowest surface energy of 6 endings with the film's own formula, of 6 low-index faces that aren't polar, each in its smallest cell. In rev-vdW-DF2's tests of this slab with Cl, CO and an adatom, a finer k-mesh than the energies' moved an energy of adsorption by up to 0.02 eV (1.1%), a wider cell (where the site was the same) by 0.01 eV (0.6%), and more held layers by 0.07 eV (3.0%), where the percentages are of those energies' mean size. Its low work function can bring the program's warning of density in the vacuum, but 7.5 Å more vacuum moved the energies of NH₃, NH₂ and Br by at most 0.001 eV (0.1% of their binding). Vibrations are taken on a rigid slab, so by the reduced mass the stretch of a bond to one of its N, other than H's, can be a quarter or more too low.", "method": "Plane-wave PAW DFT in our DFT code. rev-vdW-DF2 made the structures and vibrations, from starts that learned potentials proposed, and r²SCAN+rVV10, optB88-vdW and RPBE are single points on those structures. optB88-vdW is close kin to rev-vdW-DF2, so their agreement shows little, and RPBE has no dispersion, so it binds large fragments too weakly. A star marks what is adsorbed. Each fragment is alone in its cell on a clean face, where a film that grows is crowded and rough. Energies are electronic, with no zero-point energy unless they say so. The slab is Hf60N60, with its lowest 60 atoms held, in a cell of 1.54 nm² by 27.5 Å, with a dipole correction. Its k-mesh is 2×2 shifted for structures and 3×3 shifted for energies, which are extrapolated from a Gaussian smearing of 0.2 eV. Each energy had a search for lower electronic states. rev-vdW-DF2's also tested for a magnet, and the other methods have spin only where it found one. Wavenumbers are with the slab held still, so by the reduced mass the stretch of a bond to one of its atoms is too low, by up to about half where that atom is much the lighter. Reactants and products are each at their lowest found, and apart, from runs that aren't among those timed here. Atoms count as bonded within 1.22 times the sum of their covalent radii plus 0.1 Å, and hollows of different stacking aren't told apart.", "search": "The learned potential PET-MAD began 18 scans and 40 guesses with the bonds half made, and refined the lowest, which it also tried at 24 other places. Another learned potential climbed from 32 copies of the lowest tops. DFT tried 2 of the lowest paths, and a lower one may exist. Moves between sites and conformers are taken to be faster than the step. One calculator jumped between all these structures, which is the likely cause of any warning on its trajectory's energy.", "known_errors": ["Against 15 barriers of small molecules on Ru, Rh, Ir and NiAl, derived from measurements (three are those of functionals that match molecular beams, one of them RPBE), the mean absolute error was 0.41 eV (46% of the mean size) in rev-vdW-DF2, 0.50 (55%) in r²SCAN+rVV10, 0.35 (39%) in optB88-vdW and 0.16 (18%) in RPBE. On average rev-vdW-DF2 put the 7 from the gas 0.56 eV (77%) too low, the 5 splittings on the surface 0.29 eV (31%) too low and the 3 recombinations 0.28 eV (22%) too high. In rev-vdW-DF2, 29 differences between them of over 0.2 eV (0.87 on average) were 58% off, and 86% had the right sign. So rev-vdW-DF2 missed our pass mark (0.2 eV and 25%, with differences under 50% off and 85% right in sign). RPBE met it. Trends between faces are barely tested. No measured case had a halogen, a precursor or a large ligand, or was on Mo or a silicide.", "In all 26 whole reactions that were checked against tabulated enthalpies (of metal halides, carbonyls and RuO₄), all four methods put the way from the gaseous precursor to the film too far uphill, by a mean 1.6 to 1.9 eV a molecule (47% to 57% of the mean size). Their spread doesn't show this error, and how it's shared among the steps is unknown.", "A random 162 steps were searched again on PET-MAD alone, about three times as hard and from another seed. In rev-vdW-DF2 its top was over 0.1 eV lower (about 14% of a typical barrier) in 24, and that much higher in 11. Only 10 of the lower ones were converged saddles that lead to the products, and those were at most 0.5 eV lower.", "As a test of the program alone, VASP made r²SCAN+rVV10 single points on the same structures for 1099 steps of smaller fragments without spin. Its barriers differed from our DFT code's by a mean 0.004 eV (0.6% of their mean size), and by at most 0.03."], "outcome": "On the lowest proposed path DFT couldn't converge this step's saddle, so the barrier is only an estimate, which may be too high or too low. The top is no stationary point: DFT relaxed it with its reacting coordinates held where PET-MAD's path was highest, and with springs on any other bond within the adsorbate that was about to part. ", "reaction_energy_eV": {"r²SCAN+rVV10": 1.55, "optB88-vdW": 1.76, "RPBE": 2.93, "signs": "agree"}, "in_rev-vdW-DF2": {"apart": {"HfCp2NCl*": "Hf to 1 Hf; Cl to 1 Hf; N to 1 Hf", "HfCp2Cl*": "Hf to 4 Hf and 1 N; C to 1 Hf (×3); Cl to 1 Hf", "N*": "N to 2 Hf"}, "at_the_top": {"bonds_to_the_slab_Å": {"Hf1–N(s)": [2.47], "Hf1–Hf(s)": [3.07, 3.42, 3.8], "C18–Hf(s)": [2.71], "H19–Hf(s)": [2.29], "Cl22–Hf(s)": [2.6], "N23–Hf(s)": [2.03, 2.06]}, "own_bonds_Å": {"Hf1–C2": 2.52, "Hf1–C4": 2.56, "C2–C4": 1.42, "Hf1–C6": 2.58, "C4–C6": 1.41, "Hf1–C8": 2.5, "C6–C8": 1.42, "Hf1–C10": 2.48, "C2–C10": 1.43, "C8–C10": 1.42, "Hf1–C12": 2.53, "Hf1–C14": 2.55, "C12–C14": 1.43, "Hf1–C16": 2.6, "C14–C16": 1.41, "Hf1–C18": 2.58, "C16–C18": 1.43, "Hf1–C20": 2.6, "C12–C20": 1.41, "C18–C20": 1.43, "Hf1–Cl22": 2.69}, "bader_charge_e": -1.43, "bader_charges_e": {"Hf1": 1.86, "C2": -0.23, "C4": -0.12, "C6": -0.12, "C8": -0.15, "C10": -0.19, "C12": -0.15, "C14": -0.14, "C16": -0.12, "C18": -0.34, "C20": -0.12, "Cl22": -0.73, "N23": -1.38}, "work_function_eV": {"clean": 2.87, "with_it": 2.8}, "d_band_centre_of_the_bonded_atoms_when_clean_eV": 1.44, "largest_move_of_a_slab_atom_Å": 0.41, "wavenumbers_cm-1": "24i 54 59 71 82 94 114 131 150 158 178 204 218 225 246 257 269 274 316 377 555 573 584 587 591 725 749 765 785 807 820 822 824 830 844 857 882 900 926 973 997 998 1005 1041 1052 1057 1063 1116 1123 1225 1242 1343 1349 1362 1365 1408 1418 1424 1433 2945 3012 3121 3132 3137 3142 3150 3153 3160 3166"}}, "notes": ["Whatever has over nine atoms other than H is in a wider cell than the rest. Each energy is taken against its own cell's clean slab."], "run_times": ["a search for a fragment's poses with the learned potential PET-MAD (143 atoms): 1,266 s on 16 vCPUs (AMD EPYC).", "a search for a step's saddles with the learned potential PET-MAD (143 atoms): 4,404 s on 16 vCPUs (Intel Xeon).", "rev-vdW-DF2 search for a saddle and its ends in our DFT code, with the learned potential PET-MAD choosing the steps, 2 runs (143 atoms): 4,085 to 13,323 s each on 16 vCPUs (AMD EPYC, Intel Xeon).", "rev-vdW-DF2 relaxation of a slab in our DFT code (120 atoms): 125 s on 16 vCPUs (AMD EPYC).", "a run of our DFT code that needed more memory, 2 runs (120 to 143 atoms): 345 to 364 s each on 16 vCPUs (AMD EPYC, Intel Xeon).", "rev-vdW-DF2 single point on a slab in our DFT code, with a search for lower electronic states, 2 runs (120 to 143 atoms): 576 to 1,102 s each on 32 vCPUs (AMD EPYC, Intel Xeon).", "r²SCAN+rVV10 single point on a slab in our DFT code, with a search for lower electronic states, 2 runs (120 to 143 atoms): 994 to 1,483 s each on 16 vCPUs (Intel Xeon).", "optB88-vdW single point on a slab in our DFT code, with a search for lower electronic states, 2 runs (120 to 143 atoms): 323 to 386 s each on 16 vCPUs (Intel Xeon).", "RPBE single point on a slab in our DFT code, with a search for lower electronic states, 2 runs (120 to 143 atoms): 180 to 226 s each on 16 vCPUs (Intel Xeon).", "rev-vdW-DF2 single point on a slab in our DFT code, with a search for lower electronic states (120 atoms): 122 s on 16 vCPUs (AMD EPYC).", "searches for saddles and their ends with a learned potential, and not DFT (143 atoms): 12 s on one shared H100.", "rev-vdW-DF2 force constants of an adsorbate by finite differences in our DFT code, 4 runs (143 atoms): 1,487 to 2,440 s each on 16 vCPUs (AMD EPYC, Intel Xeon)."]}